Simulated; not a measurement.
{"formula": "ZrIr", "space_group": "Cmcm", "property": "plasma frequency and Fermi velocity", "method": {"name": "r²SCAN", "program": "The DFT code and BoltzTraP2 26.3.1", "known_error": "In our tests on 28 metals, its plasma frequencies missed the measured ones by 13% in the median and were mostly too high, most of all in the magnets Fe and FeSn, at 1.7 and 2.6 times the measured."}, "notes": ["BoltzTraP2 interpolated the bands from 1197 irreducible k-points. The sums over the Fermi surface are at 300 K, without spin–orbit coupling. The plasma frequency is Drude's, unscreened. All electrons are taken to have one mean free path λ, which isn't calculated. Correlations that make electrons heavier are left out.", "The remaining notes are on the crystal's structure and ground state.", "A crystal with this formula and space group has been made, but this one began from another, predicted structure, and needn't have the same arrangement of atoms."], "caution": "The crystal's structure or ground state is in some doubt; see the notes after the results.", "values": {"plasma_frequency_eV": 4.6, "rms_fermi_velocity_1e5_m_per_s": 4.76, "resistivity_times_mean_free_path_1e-16_ohm_m2": 11.7, "lowest_plasma_frequency_eV": 3.36, "highest_plasma_frequency_eV": 5.61, "resistivity_times_mean_free_path_along_best_axis_1e-16_ohm_m2": 8.34, "resistivity_times_mean_free_path_along_worst_axis_1e-16_ohm_m2": 19.8}, "structure": {"cell": {"a": 3.178, "b": 10.214, "c": 4.484}, "sites": [["Zr", "4c", 0, 0.1424, 0.25], ["Ir", "4c", 0, 0.4076, 0.25]], "relaxed_in": "r²SCAN", "starting_structure": "a guess, made by putting other elements into another crystal's structure, and relaxing or resizing it with learned potentials"}, "ground_state": {"method": "r²SCAN", "program": "dft", "energy_above_hull_meV_per_atom": 32, "magnetic_order": "none"}, "notes_on_the_results": {"notes": ["The plasma frequency is 5.61 eV along c, 4.54 along a and 3.36 along b, with a root mean square of 4.60. On their own k-mesh, these sums have 0.65 states per eV and atom at the Fermi level.", "The resistivity times λ is 8.34 × 10⁻¹⁶ Ω m² along c, 11.7 along a and 19.8 along b, with a harmonic mean of 11.7.", "The remaining notes are on the crystal's structure and ground state.", "The crystal lies 32 meV per atom above another structure of this formula, one from the Materials Project in space group Cmcm too but with its atoms arranged differently."]}, "run_times": {"this_property": ["r²SCAN single point with band energies, 4 runs (4 atoms, 576 k-points): from 12 s (bands at 320 k-points) to 25 s (bands at 478 k-points) on 4 vCPUs (Intel Xeon), summing to 77 s.", "r²SCAN single point with band energies (4 atoms, 576 k-points, bands at 1,197 k-points): 15 s on 16 vCPUs (Intel Xeon).", "BoltzTraP2, band interpolation and Boltzmann transport, 3 runs (4 atoms, 4 bands): from 5 s (192 irreducible k-points) to 9 s (1,197 irreducible k-points) on 4 vCPUs (AMD EPYC), summing to 19 s.", "Together these used 10 vCPU-minutes."]}}